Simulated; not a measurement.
{"formula": "Bi3SbO7", "space_group": "P-1", "property": "point defect", "of": {"defect": "interstitial H"}, "method": {"name": "DD-RSH-CAM supercell at one k-point, with the atoms held where r²SCAN left them after a search in PBEsol, and corrected for its size", "program": "Our DFT code for the hybrid's energies, with VASP 6.6.1 for the search and the defect's orbitals, our DFT code for the band gap and the permittivities, and pydefect 0.10.1 for the correction", "known_error": "Hydrogen's levels were 0.13 eV from measured ones on average in eight semiconductors, though in wide gaps it came out deep where a shallow state is also seen. Those checks against measurement, and any on this hybrid's levels in the notes, took its energies from VASP, and weren't repeated with our DFT code's, which are used here."}, "notes": ["Charges from +1 to −1 were calculated, in a supercell of 66 atoms whose images lie 10.0 Å apart. There, at one mean-value k-point, away from Γ, VASP relaxed eleven defect structures with PBEsol, and then, with r²SCAN, the best at each charge that the defect held. A relaxation stops, often at its first step in the second functional, once it is predicted to gain under 4 meV more in the first or 8 meV in the second, and that gain is counted. One that runs out of steps may have up to 50 meV left. The size correction (after Kumagai and Oba) uses a static permittivity of 18 to 54 by axis.", "Only its likeliest places were calculated, so a lower one may have been missed. Only the nearest neighbours are listed, so longer bonds may be left out.", "In our tests on nine oxides of Zn, Cd or main-group metals, DD-RSH-CAM's gap was always wider than the measured one, by 0.7 eV on average. So this gap may be too wide, and levels may lie nearer one edge or both than is given.", "The remaining notes are on the crystal's structure and ground state.", "With spin–orbit coupling a gap in r²SCAN is usually too narrow, so it needn't be nearer the real one than the gap without."], "caution": "Some of these results are doubtful; see the notes after them.", "structure": {"cell": {"a": 6.643, "b": 7.032, "c": 7.62, "alpha": 73.5, "beta": 89.24, "gamma": 75.84}, "sites": [["Bi", "2i", 0.2611, 0.543, 0.3678], ["Bi", "2i", 0.2647, 0.4962, 0.8777], ["Bi", "2i", 0.4883, 0.009, 0.2557], ["Sb", "1a", 0, 0, 0], ["Sb", "1b", 0, 0, 0.5], ["O", "2i", 0.0942, 0.9279, 0.2687], ["O", "2i", 0.1118, 0.7026, 0.6189], ["O", "2i", 0.1141, 0.7017, 0.0355], ["O", "2i", 0.2738, 0.0576, 0.524], ["O", "2i", 0.2741, 0.0499, 0.9424], ["O", "2i", 0.4703, 0.3775, 0.1839], ["O", "2i", 0.4722, 0.3381, 0.6371]], "relaxed_in": "r²SCAN", "starting_structure": "a measured one from the Crystallography Open Database"}, "values": {"host_band_gap_eV": 4.18, "stable_charges": [1, -1], "transition_levels": [{"charges": "+1/-1", "above_valence_band_eV": 3.36, "below_conduction_band_eV": 0.82}]}, "ground_state": {"method": "r²SCAN", "program": "our DFT code", "energy_above_hull_meV_per_atom": 0, "magnetic_order": "none"}, "notes_on_the_results": {"notes": ["VASP then ran DD-RSH-CAM on three of the defect's structures and on the perfect cell, with the atoms held. Those are the states that were stable in r²SCAN or might become so, and the hybrid hasn't tested any other charge. The valence-band top is the perfect cell's highest level, moved by r²SCAN's step from its k-point to the true top, and the gap of 4.2 eV is DD-RSH-CAM's by our DFT code. These values leave out spin–orbit coupling, which narrows the ground state's gap by 0.25 eV. DD-RSH-CAM's share of exact exchange falls from 100% at short range to 19% at long range, which is the inverse of the crystal's electronic permittivity, and is half way between at 0.4 Å. Our DFT code then ran each of VASP's DD-RSH-CAM supercells again, with its own PAW files, starting from VASP's spins, and sought no other spin. The hybrid's energies and forces, the potentials for its size corrections and the perfect cell's levels are all our DFT code's. VASP's runs give only the shapes and heights of the defect's orbitals, which decide whether a state counts, and the atoms' shares of the spin.", "As the Fermi level rises through the gap, the defect's charge goes from +1 to −1. (+1/−1) lies 3.36 eV above the valence-band top and 0.82 eV below the conduction-band bottom. It takes more than one electron at once (negative U), and there the charge 0 lies 0.81 eV higher by a hydrogen-like estimate.", "Counting from the valence-band top, the study from r²SCAN's energies, in HSE06's gap of 3.5 eV, has (+1/−1) at 2.78 eV. That puts (+1/−1) 0.74 eV below HSE06's conduction-band bottom.", "At a charge of +1, it has 1 O at 1.01 Å. At a charge of −1, it has 3 Bi at 2.11 to 2.46 Å and 2 O at 2.43 to 2.47 Å.", "At a charge of −1, DD-RSH-CAM leaves a force of 0.8 eV/Å, net of any in the perfect cell, on an atom, so that state might gain up to some tenths of an eV by relaxing.", "The remaining notes are on the crystal's structure and ground state.", "Without spin–orbit coupling, a wide gap in r²SCAN of an oxide of Bi is typically within about 10% of the measured edge of absorption."]}, "run_times": {"this_property": ["Our DFT code, r²SCAN DFPT permittivity and Born charges with their ground state (22 atoms, 48 k-points, further k-points of its own for the field's response): 4 s on one H100 GPU.", "Our DFT code, RPA@r²SCAN dielectric matrix at one q-point with its ground state (22 atoms, 2 k-points, 1,378 empty bands, 150 eV screening cutoff): 32 s on 16 vCPUs (AMD EPYC).", "Our DFT code, DD-RSH-CAM single point (22 atoms, 36 k-points): 2.4 min on 16 vCPUs (AMD EPYC).", "Our DFT code, DD-RSH-CAM's screened stand-in single point with band energies (22 atoms, 36 k-points, bands at 3 k-points): 6.4 min on 16 vCPUs (AMD EPYC).", "Our DFT code, r²SCAN single point (22 atoms, 36 k-points): 13 s on 4 vCPUs (Intel Xeon 6975P-C).", "Our DFT code, HSE06 single point with band energies (22 atoms, 36 k-points, bands at 3 k-points): 4.4 min on 16 vCPUs (AMD EPYC).", "Our DFT code, r²SCAN single point with band energies (22 atoms, 60 k-points, bands at 4 k-points): 10 s on 16 vCPUs (AMD EPYC).", "Our DFT code, r²SCAN DFPT Γ-point phonons, permittivity and Born charges with their ground state (22 atoms, 48 k-points, further k-points of its own for the field's response): 2.1 min on 16 vCPUs (AMD EPYC).", "pydefect, finite-size charge corrections, 15 runs: 2 to 3 s each on 4 vCPUs (AMD EPYC), summing to 41 s.", "Our DFT code, DD-RSH-CAM single point of a supercell, 4 runs (1 k-point): from 6.7 min (67 atoms) to 15 min (67 atoms, spin-polarised) on 4 vCPUs (Intel Xeon), summing to 41 min.", "Its runs, timed or not, include those on the perfect crystal, and the semilocal search for the defect's structures."]}}